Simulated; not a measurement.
{"formula": "CaSiCl", "space_group": "R-3m", "property": "effective masses", "method": {"name": "r²SCAN+rVV10 without spin–orbit coupling or phonons, as the bare bands' conductivity masses, averaged over each edge's carriers at 300 K", "program": "The DFT code and BoltzTraP2 26.3.1"}, "notes": ["A carrier's mass is the harmonic mean over directions.", "The distance to the next band is the least at one k-point, among the states within 0.1 eV of the edge.", "Coordinates of k are in the reciprocal axes of the conventional cell."], "caution": "Some of these results are doubtful; see the notes after them.", "structure": {"cell": {"a": 3.921, "c": 32.597}, "sites": [["Ca", "6c", 0, 0, 0.0763], ["Si", "6c", 0, 0, 0.347], ["Cl", "6c", 0, 0, 0.2119]], "relaxed_in": "r²SCAN+rVV10", "starting_structure": "a calculated one from the Alexandria database"}, "values": {"electron_mass_mₑ": 0.3, "electron_masses_by_direction_mₑ": {"in the ab plane": 0.2, "along c": 28}, "electron_density_of_states_mass_mₑ": 1.9, "effective_density_of_conduction_states_at_300_K_per_cm3": 6.5e+19, "conduction_bottom_at": "zone-boundary point k = (0, 0.5, 1)", "distance_to_the_next_conduction_band_eV": 1.74, "hole_mass_mₑ": 1.0, "hole_masses_by_direction_mₑ": {"in the ab plane": 1.4, "along c": 0.65}, "hole_density_of_states_mass_mₑ": 1.0, "effective_density_of_valence_states_at_300_K_per_cm3": 2.5e+19, "valence_top_at": "zone-boundary point k = (0, 0, 1.5)", "distance_to_the_next_valence_band_eV": 1.3}, "ground_state": {"method": "r²SCAN+rVV10", "program": "dft", "energy_above_hull_meV_per_atom": 56, "magnetic_order": "none"}, "notes_on_the_results": {"notes": ["The gap of these bands, 0.16 eV, is well under HSE06's with spin–orbit coupling, 0.49, so a light band's mass is probably too light.", "The remaining notes are on the crystal's structure and ground state.", "In r²SCAN+rVV10, a gap as narrow as this crystal's is often half the real one, or less."], "on_the_method": {"known_error": "These bands' gap is far from HSE06's, which our tests don't cover, and a light band's mass can then be off by a factor of two or more."}}, "run_times": {"this_property": ["r²SCAN+rVV10 single point with band energies (6 atoms, 169 k-points, bands at 49 k-points): 11 s on 4 vCPUs (Intel Xeon).", "r²SCAN+rVV10 single point with band energies, 5 runs (6 atoms, 169 k-points): from 4 s (bands at 320 k-points) to 10 s (bands at 256 k-points) on 16 vCPUs (Intel Xeon), summing to 37 s.", "BoltzTraP2, band interpolation and Boltzmann transport (6 atoms, 2 bands, 732 irreducible k-points): 33 s on 4 vCPUs (AMD EPYC).", "Together these used 13 vCPU-minutes."]}}